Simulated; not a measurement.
{"subject": "Diffusion of one N adatom on bare AlN(10-10)", "series": ["Adatoms on bare AlN(10-10), in which the adatom changes", "N adatoms on bare faces of compounds and semiconductors, in which the substrate changes"], "substrate": "The cell has Al₄₈N₄₈ and one adatom, in 10.56 × 9.95 Å at 118°, and is 24.4 Å high. The slab was cut from the bulk crystal, with 4 bilayers and a bare, relaxed back. The lowest 2 are held. Its lattice constants are r²SCAN+rVV10's. The clean slab was relaxed in each semilocal method, also from one random shake, which found nothing lower by over 0.02 eV.", "method": {"r²SCAN+rVV10": "Plane-wave PAW in the DFT code, with a cutoff of 510 eV (the middle of a smooth one), 2 × 2 k-points centred on Γ, Gaussian smearing of 0.01 eV extrapolated to zero, and a dipole correction. Spin is collinear, with a free moment. Each site and saddle is converged to 0.03 eV/Å on DFT's own forces, and each saddle's DFT curvature along its path is negative or nearly zero, unless a doubt says otherwise. Forces had an SCF tolerance of 1e-6 eV an atom, which is looser than the default. Each energy had the default, and the program's search for lower electronic states.", "rev-vdW-DF2": "Converged in the same way in the same cell, with a cutoff of 510 eV. Its points began at r²SCAN+rVV10's, and it had no search of its own for other sites or paths.", "PBEsol": "Converged in the same way in the same cell, with a cutoff of 510 eV. Its points began at r²SCAN+rVV10's, and it had no search of its own for other sites or paths.", "HSE06+D3(BJ)": "Single points on r²SCAN+rVV10's structures, at 510 eV, with the search for lower electronic states. D3 has its published weights, under which its coefficients can jump along a path, so the barriers are HSE06's without it. Only each route's highest saddle was repeated.", "search": "The learned potential PET-MAD-S v1.6.0 and then PET-OMat-S v1.0.0, corrected to this case's 70 r²SCAN+rVV10 points, proposed the structures. From 14 unlike places it found 6 sites and traced 17 paths between sites. Exchange with the surface's atoms isn't covered. Every energy here is DFT's, but which sites a saddle joins, and the stability of each point in other directions, rest on that corrected potential. Routes that stop at a minimum beneath the surface weren't sought.", "left_out": "The energies have no zero-point or thermal part, and no spin–orbit coupling. The cell is neutral, and the surface has no defects but those named."}, "known_errors": ["Against 87 measured barriers on flat faces, mostly of metals, r²SCAN+rVV10's median error is 26% (0.08 eV), more often too high than too low, which misses our mark of 20%. Between cases that share an adatom or a substrate and differ by over 0.1 eV, it has the right order in 169 of 186 pairs, with a mean error of 47% of the mean difference. The measurements have errors too, and those of different laboratories sometimes differ severalfold. Only 9 of them aren't on metals (Ge(001), Si(001), TiO2(110), graphene), and there the median error is 31% (0.09 eV), or 26% in PBEsol.", "Against 26 measured adsorption energies of metal atoms, nearly all on metals, r²SCAN+rVV10's median error is 26% (0.53 eV; always guessing the measured median gives 15%), and it binds too strongly in 21. That misses our mark of 10%.", "A harder search from other starts, begun on another potential, was made for 19 random cases of this sort (4 slower ones, on the less symmetric faces above all, had not ended, and may do worse). It changed 1 of 18 barriers by over 0.03 eV (+0.12 eV), and 3 more had a value in only one of the searches. Rearranged structures are only met by chance, and it met one over 0.1 eV below the usual search's lowest in 4 of those cases. In one its lowest site was 0.1 eV (3%) lower.", "Thicker or wider slabs of this sort weren't tried with an adatom."], "meanings": "An adsorption energy is from the clean slab and the free atom, and is negative where the atom binds. A barrier for hopping is the highest saddle on the lowest route that was found from the adatom's lowest site to a copy of it, less that site's energy. A structure counts as rearranged, and not as a site, if an atom of the slab has left its place, or if the adatom lies over 2 Å below where it would touch the slab from above (by covalent radii).", "doubts": ["Some of these results are doubtful; see the notes after them."], "energies_eV": {"barrier for hopping, in the easiest direction": {"r²SCAN+rVV10": 1.651, "rev-vdW-DF2": 1.777, "PBEsol": 2.101, "HSE06": 1.832}, "adsorption energy": {"r²SCAN+rVV10": -2.54, "rev-vdW-DF2": -2.802, "PBEsol": -3.108, "HSE06+D3(BJ)": -2.634}}, "not_found": ["r²SCAN+rVV10 has no barrier for hopping in any other direction, as it didn't converge on a saddle at the top of the path."], "agreement_between_methods": ["The barrier for hopping spans 0.450 eV among these 4 methods, or 24% of their mean size.", "The adsorption energy spans 0.568 eV among these 4 methods, or 20% of their mean size.", "They agree on the sign of each energy that more than one of them gives."], "rates_per_second": {"about": "At 25, 100, 250 and 400 °C, for crossing one copy of that saddle from the site that its barrier counts from, by transition-state theory with no tunnelling or recrossing. Every method takes r²SCAN+rVV10's prefactors, which treat the adatom alone, on a held slab, as a quantum harmonic oscillator. The prefactors haven't been checked against measurements, and an error of 0.1 eV in a barrier changes a rate 49-fold at 25 °C and 5.6-fold at 400 °C.", "hopping, in the easiest direction": {"prefactor": "3.9e13, 3.4e13, 3.0e13, 2.8e13 (from vibrations of 5.7, 14.2 and 20.0 THz at the site, and 4.3 and 14.5 THz across the saddle)", "r²SCAN+rVV10": "4.8e-15, 1.7e-9, 3.7e-3, 1.2e1", "rev-vdW-DF2": "3.5e-17, 3.4e-11, 2.2e-4, 1.4e0", "PBEsol": "1.2e-22, 1.4e-15, 1.7e-7, 5.2e-3", "HSE06": "4.2e-18, 6.1e-12, 6.6e-5, 5.4e-1", "fastest_over_slowest": "4.0e7, 1.2e6, 2.2e4, 2.3e3"}}, "routes_in_r²SCAN+rVV10": {"barrier for hopping, in the easiest direction": "The route runs along [1-210]. On the corrected potential the route has 1 move, of 3.1 Å, and advances by (-2.7, -1.5) Å."}, "sites_and_saddles_in_r²SCAN+rVV10": {"lowest site": {"nearest_neighbours_A": "1 N at 1.47, 1 Al at 1.86", "height_over_the_clean_slab's_outermost_atom_A": 1.29, "most_displaced_atom_of_the_slab": "Al, by 0.25 Å", "adatom's_Bader_charge_e": -0.77, "adatom's_Hirshfeld_moment_muB": 0.74, "cell's_moment_muB": 1.0, "highest_filled_and_lowest_empty_level_at_the_sampled_k_points_from_the_vacuum_eV": {"r²SCAN+rVV10": [-4.85, -3.17], "HSE06+D3(BJ)": [-5.44, -2.94]}, "atoms_around_the_adatom_A": "N 0.00 0.00 0.00; N -0.28 0.52 -1.35; Al 0.61 -1.15 -1.33; Al -1.97 0.32 -2.10; Al 0.83 1.82 -2.10; N -0.49 -2.39 -2.15; N 2.26 -0.92 -2.15; N -3.03 -0.91 -1.30; N 2.44 2.01 -1.30; Al -2.19 -2.46 -1.48; Al 3.26 0.46 -1.48; N -2.83 2.01 -2.13; N -0.10 3.47 -2.13; Al -1.82 3.41 -1.50"}, "saddle of the hop in the easiest direction": {"energy_over_the_lowest_site_eV": 1.651, "nearest_neighbours_A": "1 Al at 1.92", "height_over_the_clean_slab's_outermost_atom_A": 1.76, "most_displaced_atom_of_the_slab": "Al, by 0.28 Å", "adatom's_Bader_charge_e": -0.77, "adatom's_Hirshfeld_moment_muB": 1.88, "cell's_moment_muB": 3.0, "highest_filled_and_lowest_empty_level_at_the_sampled_k_points_from_the_vacuum_eV": {"r²SCAN+rVV10": [-6.18, -5.34], "HSE06+D3(BJ)": [-6.7, -5.02]}, "adatom's_rough_share_of_the_motion_along_the_path": 0.92, "atoms_around_the_adatom_A": "N 0.00 0.00 0.00; Al -0.83 -0.09 -1.73; N 0.79 0.11 -2.65; Al 1.79 1.44 -1.89; N -1.73 1.51 -1.96; N 0.58 -2.80 -1.78; Al 1.68 -1.55 -2.53; N -1.95 -1.35 -2.57; N 0.98 3.02 -1.75; Al -0.62 2.85 -2.58; N 3.32 -1.36 -1.76; Al -1.07 -3.02 -2.52"}, "other site 1": {"energy_over_the_lowest_site_eV": 0.498, "nearest_neighbours_A": "1 N at 1.51, 1 Al at 1.86, 1 Al at 1.87", "height_over_the_clean_slab's_outermost_atom_A": 0.63, "most_displaced_atom_of_the_slab": "Al, by 0.19 Å", "adatom's_Bader_charge_e": -1.01, "adatom's_Hirshfeld_moment_muB": 0.57, "cell's_moment_muB": 1.0, "highest_filled_and_lowest_empty_level_at_the_sampled_k_points_from_the_vacuum_eV": {"r²SCAN+rVV10": [-5.65, -4.55]}, "atoms_around_the_adatom_A": "N 0.00 0.00 0.00; N 0.05 -0.09 -1.51; Al 1.09 1.37 -0.64; Al -1.74 -0.15 -0.65; Al 0.97 -1.81 -1.40; N -2.54 1.43 -0.67; N 0.22 2.90 -0.67; N -0.15 -3.02 -0.65; N 2.60 -1.56 -0.65; Al -1.42 2.65 -1.42; Al -0.28 0.53 -3.33; N 2.76 1.40 -1.43; N -2.70 -1.52 -1.43; Al 3.66 -0.28 -1.39; Al -1.81 -3.20 -1.39; N -1.16 2.17 -3.28; N 1.19 -2.23 -3.28"}}, "clean_surface": {"band_edges_on_a_Γ_centred_2x2_mesh_from_the_vacuum_eV": {"r²SCAN+rVV10": [-5.83, -2.68], "HSE06+D3(BJ)": [-6.3, -2.43]}, "the_same_at_the_k_points_of_the_adatom's_runs,_which_can_miss_the_edges": {"r²SCAN+rVV10": [-5.83, -2.68], "HSE06+D3(BJ)": [-6.3, -2.43]}}, "free_atom": {"moment_muB": {"r²SCAN+rVV10": 3.0, "rev-vdW-DF2": 3.0, "PBEsol": 3.0, "HSE06+D3(BJ)": 3.0}}, "notes_on_the_results": {"doubts": ["In r²SCAN+rVV10, rev-vdW-DF2, PBEsol and HSE06+D3(BJ) the spin differs between a site and its saddle. The barrier assumes that it changes freely, and a crossing of the two states elsewhere on the path could lie higher."]}, "run_times": ["r²SCAN+rVV10 relaxation of a clean slab (96 atoms): 56 s on 16 vCPUs (AMD EPYC).", "search for sites and paths on the learned potential PET-MAD-S v1.6.0 (97 atoms): 201 s on 8 vCPUs (Intel Xeon).", "r²SCAN+rVV10 single points that steer the search in the DFT code, 15 runs (97 atoms): 79 to 248 s each on 16 vCPUs (AMD EPYC, AMD EPYC 9755, Intel Xeon, Intel Xeon 6975P-C).", "search for sites and paths on the learned potential PET-OMat-S v1.0.0, corrected to the DFT points so far, 6 runs (97 atoms): 488 to 846 s each on 8 vCPUs (AMD EPYC, Intel Xeon).", "r²SCAN+rVV10 points that settle a minimum, and its search for lower states, in the DFT code, 2 runs (97 atoms): 272 to 277 s each on 16 vCPUs (AMD EPYC, Intel Xeon 6975P-C).", "r²SCAN+rVV10 points that settle a saddle, and its search for lower states, in the DFT code, 6 runs (97 atoms): 100 to 1,056 s each on 16 vCPUs (AMD EPYC, Intel Xeon, Intel Xeon 6975P-C).", "r²SCAN+rVV10 single point of a clean slab, with the search for lower states, in the DFT code (96 atoms): 42 s on 16 vCPUs (AMD EPYC).", "r²SCAN+rVV10 states of a free atom in the DFT code (1 atoms): 41 s on 8 vCPUs (AMD EPYC).", "r²SCAN+rVV10 single point of a clean slab, for its band edges, in the DFT code (96 atoms): 10 s on one H200.", "r²SCAN+rVV10 single points for the adatom's vibrations in the DFT code, 2 runs (97 atoms): 132 to 170 s each on 16 vCPUs (AMD EPYC).", "rev-vdW-DF2 relaxation of a clean slab, 2 runs (96 atoms): 24 to 69 s each on 16 vCPUs (AMD EPYC).", "rev-vdW-DF2 single point of a clean slab, with the search for lower states, in the DFT code (96 atoms): 47 s on 16 vCPUs (AMD EPYC).", "rev-vdW-DF2 states of a free atom in the DFT code (1 atoms): 34 s on 8 vCPUs (AMD EPYC).", "rev-vdW-DF2 points that settle a minimum, and its search for lower states, in the DFT code (97 atoms): 209 s on 16 vCPUs (AMD EPYC 9755).", "rev-vdW-DF2 points that settle a saddle, and its search for lower states, in the DFT code, 2 runs (97 atoms): 274 to 618 s each on 16 vCPUs (Intel Xeon).", "PBEsol relaxation of a clean slab, 2 runs (96 atoms): 17 to 50 s each on 16 vCPUs (AMD EPYC).", "PBEsol single point of a clean slab, with the search for lower states, in the DFT code (96 atoms): 44 s on 16 vCPUs (AMD EPYC).", "PBEsol states of a free atom in the DFT code (1 atoms): 15 s on 8 vCPUs (AMD EPYC).", "PBEsol points that settle a minimum, and its search for lower states, in the DFT code (97 atoms): 81 s on 16 vCPUs (AMD EPYC).", "PBEsol points that settle a saddle, and its search for lower states, in the DFT code, 2 runs (97 atoms): 149 to 572 s each on 16 vCPUs (AMD EPYC, Intel Xeon Platinum 8175M).", "HSE06+D3(BJ) single point of a clean slab, with the search for lower states, in the DFT code (96 atoms): 28 s on one H100.", "HSE06+D3(BJ) states of a free atom in the DFT code (1 atoms): 25 s on 8 vCPUs (AMD EPYC).", "HSE06+D3(BJ) single point of a clean slab, for its band edges, in the DFT code (96 atoms): 8 s on one H100.", "HSE06+D3(BJ) single points, with the search for lower states, in the DFT code (97 atoms): 1,904 s on 32 vCPUs (AMD EPYC 9755)."]}